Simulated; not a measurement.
{"formula": "C3H8Cl5N2NaO2Os", "space_group": "P-1", "property": "magnetic ground state among collinear orders", "method": {"name": "r²SCAN+rVV10", "program": "dft", "known_error": "On insulators without a U in our tests, it told rightly whether a magnet has a net moment or is an antiferromagnet in 124 of 135, missed measured ordered moments by 0.4 μB on average, and gave an order to 9 of 22 that really have none. Its competing phases and elements may have used one too. Put on one zero, their energies agreed within 0.13 meV per atom in nine of ten, but about one magnetic run in fifty ended in another state."}, "notes": ["The moments are spins alone, and a site's is that within a sphere whose radius is about 0.4 of its atom's shortest bond.", "A label such as Cl1 counts that element's sites, in the structure's order.", "The values with spin–orbit coupling rest on a further run, with no atom moved and the spins started along c. All the others leave it out.", "Without a U, the gap in r²SCAN+rVV10 of a compound with moments on an open d shell can be several times too narrow.", "The magnetic orders were compared without spin–orbit coupling, which is strong on Os, and can change which is lowest."], "caution": "Some of these results are doubtful; see the notes after them.", "values": {"magnetic_order": "antiferromagnetic", "kind_of_order_is_decided_in_this_method": true, "net_moment_μB_per_formula_unit": 0.0, "site_moments_μB": {"Os": [0.94, -0.94], "Cl1": [0.04, -0.04], "Cl2": [0.06, -0.06], "Cl4": [0.08, -0.08], "Cl5": [0.04, -0.04]}, "with_spin_orbit": {"sizes_of_spin_moments_μB": {"Os": 0.89}}, "without_it_on_the_same_k_points": {"sizes_of_spin_moments_μB": {"Os": 0.94}}, "list_of_orders": [{"order": "the ground state's order (spins opposed in all of the Os–Os pairs at 6.47 Å, all at 6.72 Å, all at 7.63 Å and all at 7.89 Å)", "energy_meV_per_magnetic_atom": -8.1}, {"order": "spins opposed in all of the Os–Os pairs at 6.47 Å, all at 6.72 Å, all at 7.63 Å and none at 7.89 Å", "energy_meV_per_magnetic_atom": -8.0}, {"order": "spins opposed in none of the Os–Os pairs at 6.47 Å, all at 6.72 Å, none at 7.63 Å and all at 7.89 Å", "energy_meV_per_magnetic_atom": -8.0}, {"order": "spins opposed in none of the Os–Os pairs at 6.47 Å, all at 6.72 Å, none at 7.63 Å and none at 7.89 Å", "energy_meV_per_magnetic_atom": -7.9}, {"order": "parallel spins", "energy_meV_per_magnetic_atom": 0}]}, "structure": {"cell": {"a": 6.468, "b": 6.711, "c": 13.463, "alpha": 95.71, "beta": 91.5, "gamma": 95.03}, "sites": [["Na", "2i", 0.248, 0.4515, 0.0217], ["Os", "2i", 0.2586, 0.1953, 0.2649], ["C", "2i", 0.059, 0.2461, 0.5622], ["C", "2i", 0.1211, 0.7299, 0.4922], ["C", "2i", 0.2088, 0.2186, 0.4916], ["O", "2i", 0.0826, 0.7386, 0.9973], ["O", "2i", 0.4584, 0.3516, 0.8912], ["N", "2i", 0.0762, 0.7459, 0.5887], ["N", "2i", 0.1256, 0.2246, 0.3993], ["H", "2i", 0.0764, 0.248, 0.642], ["H", "2i", 0.0988, 0.8419, 0.0536], ["H", "2i", 0.1171, 0.8066, 0.9389], ["H", "2i", 0.1709, 0.7285, 0.6482], ["H", "2i", 0.274, 0.6998, 0.4682], ["H", "2i", 0.3697, 0.1928, 0.5009], ["H", "2i", 0.4489, 0.3974, 0.8252], ["H", "2i", 0.4768, 0.2095, 0.8786], ["Cl", "2i", 0.0272, 0.0225, 0.7985], ["Cl", "2i", 0.0863, 0.4639, 0.2167], ["Cl", "2i", 0.4195, 0.1438, 0.1088], ["Cl", "2i", 0.4344, 0.9375, 0.3171], ["Cl", "2i", 0.4677, 0.5673, 0.6751]], "relaxed_in": "r²SCAN+rVV10", "starting_structure": "a measured one from the Crystallography Open Database"}, "ground_state": {"method": "r²SCAN+rVV10", "program": "dft", "energy_above_hull_meV_per_atom": 174}, "notes_on_the_results": {"notes": ["By their coarse meshes of k-points, the list's energies can be several meV off.", "Spins are opposed in all of the Os–Os pairs at 6.47 Å and in all at 6.71 Å. The spins form alternating (110) layers, 4.4 Å apart. With its spins parallel, the net moment is 2.00 μB per formula unit, which counts the spin outside the spheres too.", "This is the lowest state found from 17 collinear starts. The list's distances and energies, per Os, are from rougher runs with fewer k-points, on the structure relaxed from parallel spins. With the two compared states relaxed and with the full k-points, this state lies 8.3 meV per Os below parallel spins. The list leaves out further states, from −5.6 up."]}}